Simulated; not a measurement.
{"formula": "KAcSnBr6", "space_group": "P4_2nm", "property": "relaxed structure and formation energy", "method": {"name": "r²SCAN+rVV10", "program": "dft", "known_error": "On compounds with a large volume per atom in our tests, it missed measured formation enthalpies by 0.06 eV per atom and volumes by 1.7% on average."}, "notes": ["A learned potential took the relaxation's first steps, and DFT finished it. No distortion of lower symmetry was looked for, except any that an order of spins or orbitals brings, so the crystal may be unstable against one.", "The values with spin–orbit coupling rest on a further run, with no atom moved. All the others leave it out.", "The hull is built from a list of measured and predicted phases of these elements, in the same method. Most of those were relaxed by a learned potential and then loosely by DFT, which in a few left the potential's cell as it was.", "A label such as Br1 counts that element's sites, in the structure's order.", "The formation energy is relative to bcc K, fcc Ac, grey Sn and solid Br₂.", "Our list of phases has no other structure of this formula, so none was compared.", "Actinium has no stable isotope, so this crystal is radioactive.", "The gap of a halide in r²SCAN+rVV10 is typically 25 to 35% too narrow, by our tests.", "With spin–orbit coupling a gap in r²SCAN+rVV10 is usually too narrow, so it needn't be nearer the real one than the gap without."], "structure": {"cell": {"a": 7.153, "c": 13.963}, "sites": [["K", "2a", 0, 0, 0], ["Ac", "2a", 0, 0, 0.3337], ["Sn", "2a", 0, 0, 0.6661], ["Br", "4c", 0.1878, 0.1878, 0.5041], ["Br", "4c", 0.201, 0.201, 0.8233], ["Br", "4c", 0.2067, 0.2067, 0.1757]], "relaxed_in": "r²SCAN+rVV10", "before_relaxation": {"source": "a calculated one from the Alexandria database", "space_group": "P4_2nm", "cell": {"a": 7.303, "c": 14.115}, "sites": [["K", "2a", 0, 0, 0], ["Ac", "2a", 0, 0, 0.3341], ["Sn", "2a", 0, 0, 0.6673], ["Br", "4c", 0.1838, 0.1838, 0.5043], ["Br", "4c", 0.2051, 0.2051, 0.8223], ["Br", "4c", 0.207, 0.207, 0.1796]]}}, "values": {"formation_energy_eV_per_atom": -1.684, "energy_above_hull_meV_per_atom": 108, "cohesive_energy_eV_per_atom": 3.59, "band_gap_eV": 3.67, "gap_is_direct": true, "least_direct_gap_eV": 3.67, "density_g_per_cm3": 4.02, "volume_Å3_per_atom": 39.7, "magnetic_order": "none", "formation_energy_with_spin_orbit_eV_per_atom": -1.677, "band_gap_with_spin_orbit_eV": 3.48, "least_direct_gap_with_spin_orbit_eV": 3.52, "dimensions_of_bonding": 3, "is_polar": true, "nearest_neighbours_Å": {"Sn–Br": 2.95, "Ac–Br": 3.03, "K–Br": 3.16}, "neighbours": {"K": "6 Br (2 at 3.16, 2 at 3.20 and 2 at 3.22 Å) [KBr₆ octahedron, angles 79 to 100°]", "Ac": "6 Br (2 at 3.03 and 4 at 3.04 Å) [AcBr₆ octahedron, angles 77 to 98°]", "Sn": "6 Br (2 at 2.95, 2 at 2.97 and 2 at 2.99 Å) [SnBr₆ octahedron, angles 80 to 97°]", "Br1": "1 Sn at 2.95 Å, 1 Ac at 3.04 Å and 1 K at 3.16 Å", "Br2": "1 Sn at 2.99 Å, 1 Ac at 3.03 Å and 1 K at 3.20 Å", "Br3": "1 Sn at 2.97 Å, 1 Ac at 3.04 Å and 1 K at 3.22 Å"}, "lowest_mixture_of_other_formulas": [{"formula": "AcBr3", "space_group": "P6_3/m", "share_of_atoms": 0.444, "formation_energy_eV_per_atom": -2.394, "structure_is_from": "the Materials Project"}, {"formula": "KSn2Br5", "space_group": "I4/mcm", "share_of_atoms": 0.444, "formation_energy_eV_per_atom": -1.143, "structure_is_from": "the Materials Project"}, {"formula": "KBr", "space_group": "Fm-3m", "share_of_atoms": 0.111, "formation_energy_eV_per_atom": -1.979, "structure_is_from": "the Materials Project"}], "energy_above_that_mixture_meV_per_atom": 108}, "notes_on_the_results": {"notes": ["Through its 6 Br, Ac shares an edge with 1 Sn, and corners with 4 Sn. Through its 6 Br, Sn shares an edge with 1 Ac, and corners with 4 Ac. That count leaves out K.", "No moments survive from a start with parallel spins.", "The band gap is direct, at R."]}, "run_times": {"relaxation_and_ground_state": ["The learned potential PET-MAD, first guess at the structure, which DFT may not use (18 atoms): 17 s on 4 vCPUs (Intel Xeon).", "r²SCAN+rVV10 single point, 2 runs (18 atoms): 56 s (8 k-points) and 2.5 min (16 k-points, spin-polarised) on 4 vCPUs (Intel Xeon).", "r²SCAN+rVV10 relaxation, 2 runs (18 atoms): 99 s (64 k-points, 2 steps) and 2.8 min (16 k-points, 10 steps) on 16 vCPUs (Intel Xeon).", "r²SCAN+rVV10 single point with band energies, 2 runs (18 atoms, 16 k-points): 37 s (bands at 14 k-points) and 42 s (bands at 22 k-points) on 16 vCPUs (Intel Xeon).", "r²SCAN+rVV10+SOC single point with band energies, 2 runs (18 atoms, 8 k-points): 3.7 min (bands at 8 k-points) and 15 min (with a search for the band edges over many further k-points) on 16 vCPUs.", "Together these used 6.7 vCPU-hours."]}}